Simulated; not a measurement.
{"formula": "Na2SrV4O12", "space_group": "P4/nbm", "property": "band gap", "method": {"name": "HSE06, without phonons or spin–orbit coupling, but for the values that name the coupling", "program": "dft"}, "structure": {"origin_choice": 2, "cell": {"a": 10.561, "c": 4.97}, "sites": [["Na", "4e", 0, 0, 0], ["Sr", "2a", 0.25, 0.25, 0], ["V", "8l", 0.5332, 0.25, 0.5], ["O", "8m", 0.1326, 0.8674, 0.3451], ["O", "16n", 0.0529, 0.1818, 0.2651]], "relaxed_in": "r²SCAN", "starting_structure": "a measured one from the Crystallography Open Database"}, "values": {"band_gap_eV": 4.58, "gap_type": "direct", "valence_top_at": "Γ", "conduction_bottom_at": "Γ", "least_direct_gap_eV": 4.58, "band_gap_with_spin_orbit_eV": 4.58}, "ground_state": {"method": "r²SCAN", "program": "dft", "energy_above_hull_meV_per_atom": 0, "band_gap_eV": 3.39, "magnetic_order": "none"}, "notes_on_the_results": {"notes": ["Spin–orbit coupling doesn't change the gap in r²SCAN on this structure, and so is taken not to change HSE06's."], "on_the_method": {"known_error": "In our tests on 35 oxides of early transition metals to which it gave over 4 eV, HSE06's gap was always wider than the measured one, mostly an edge of absorption, by 1.0 eV on average."}}, "run_times": {"this_property": ["HSE06 single point with band energies (38 atoms, 12 k-points, bands at 5 k-points): 63 s on 16 vCPUs (AMD EPYC).", "r²SCAN+SOC single point with band energies (38 atoms, 24 k-points, with a search for the band edges over many further k-points): 33 s on 16 vCPUs (AMD EPYC).", "Together these used 26 vCPU-minutes.", "Of these, the runs added for a study of the band edges with spin–orbit coupling (methods run: r²SCAN+SOC) used 8.8 vCPU-minutes.", "A calculation may also rest on runs that weren't added for it."]}}